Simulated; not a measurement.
{"formula": "SrYAuTe3", "space_group": "Cmcm", "property": "Bader charges", "method": {"name": "r²SCAN+rVV10, with Bader's analysis of the density", "program": "our DFT code", "known_error": "In our tests on over 100 crystals, our DFT code's and VASP's mean charges of an element differed by 0.01 e in the median, and by about 0.3 e at most, in perchlorates, where our DFT code's match a calculation with all the electrons."}, "notes": ["Sites are numbered by element in the order of the structure's list, and are given only where an element's atoms differ by 0.05 e or more.", "A Bader charge is not an oxidation state: in a salt it's usually smaller, and in an alloy it also counts how the atoms share the space.", "Our own script averages the atoms' charges, and gives any maximum of the density on a bond between two like atoms of a non-metal or metalloid to those atoms.", "The values leave out spin–orbit coupling.", "The remaining notes are on the crystal's structure and ground state.", "Without spin–orbit coupling, a narrow gap in r²SCAN+rVV10 of a compound of Sb, Te, Hg or Tl can be too wide as well as too narrow.", "With spin–orbit coupling a gap in r²SCAN+rVV10 is usually too narrow, so it needn't be nearer the real one than the gap without."], "structure": {"cell": {"a": 4.357, "b": 14.628, "c": 11.35}, "sites": [["Sr", "4c", 0, 0.2359, 0.25], ["Y", "4a", 0, 0, 0], ["Au", "4c", 0, 0.5333, 0.25], ["Te", "4c", 0, 0.912, 0.25], ["Te", "8f", 0, 0.3557, 0.5546]], "relaxed_in": "r²SCAN+rVV10", "starting_structure": "a calculated one from the Alexandria database"}, "values": {"mean_charges_e": {"Sr": 1.5, "Y": 1.87, "Au": -0.47, "Te": -0.96}, "charges_of_unlike_sites_e": {"Te1": -0.89, "Te2": -1.0}, "mean_basin_volumes_Å3": {"Sr": 20.4, "Y": 16.2, "Au": 25.9, "Te": 39.5}}, "ground_state": {"method": "r²SCAN+rVV10", "program": "our DFT code", "energy_above_hull_meV_per_atom": 13, "magnetic_order": "none"}, "run_times": {"this_property": ["Our DFT code, r²SCAN+rVV10 single point with Bader charges (12 atoms, 120 k-points): 42 s on 4 vCPUs (AMD EPYC)."]}}